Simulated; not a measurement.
{"material": "Ia-3 Lu₂O₃(110) on Pm-3m RuAl(110)", "what": "A dielectric film's permittivity, and the inverse capacitance of its ideal interface, calculated in r²SCAN+rVV10", "check_against_measurements": "The interface capacitance from this method failed its check against measurements, so it is only an ideal, abrupt interface's and shouldn't be taken for a real device's. On six measured capacitors it did worse than guessing, being about 60 m²/F too low for two of amorphous Al₂O₃, for which sapphire stood in, and from 7 too low to 9 too high for the others. The permittivities were far better than guessing, but also missed the bars that were set beforehand: the static one through a few crystals with soft modes, and the electronic one narrowly.", "cell": {"method": "Both lattices are from r²SCAN+rVV10 in VASP, and the electrode is strained to fit the film. This is the pair's smallest fit, whose faces needn't be those that would grow. The learned potential PET-MAD, with D3's dispersion, relaxed 32 placings and chose the endings and how the two lie. r²SCAN+rVV10 in our DFT code then relaxed the stack to 0.01 eV/Å, within any symmetry that it nearly had, and with the electrode's last 3 Å held where that potential left it. The DFT runs have no spin. It wasn't searched for unstable modes, and nothing tests whether the two would react.", "film": {"bulk_lattice_lengths_A": [10.239, 10.239, 10.239], "atoms": 140, "thickness_between_outer_atoms_A": 24.5, "plane_at_the_interface_before_relaxing": "4 O and 3 Lu"}, "electrode": {"bulk_lattice_lengths_A": [2.979, 2.979, 2.979], "atoms": 60, "thickness_between_outer_atoms_A": 8.7, "plane_at_the_interface_before_relaxing": "6 Ru and 6 Al", "strain_in_the_plane": "−0.8% and −0.8%"}, "shortest_distance_across": "1.89 Å, from the electrode's Al to the film's O"}, "definitions": "The permittivity is along the film's normal. For a film of thickness t, 1/C per area is t/(ε ε₀) plus this one interface's inverse capacitance, and a capacitor's other interface adds its own. t counts from where the film would begin if all its atoms had the density of its middle, and each Å by which that plane is moved into the film adds 11.29/ε m²/F. A negative value only means that the film acts thinner than t. The added oxide thickness is the same quantity in Å of SiO₂. The electrode's imperfect screening is included. A small part of that, the Fermi level's rise within its bands, was worked out from its levels outside the program. Here t counts from 1.27 Å above the electrode's highest atom. Our DFT code's own output counts t from the input's dielectric_boundary, midway between the two sides, and lacks that small part, so it prints another value.", "with_relaxed_ions": {"method": "r²SCAN+rVV10, on 3×3 k-points with 0.15 eV of Gaussian smearing. A charged sheet over the film draws in 3×10¹² electrons per cm², and the values come from a straight line through the potential's change in the film. The ions relax in its field, at 0 K, with the film free along its normal and in shear but clamped in its plane. Constant forces cancel those that the first relaxation left.", "program": "Our DFT code (PAW, 500 eV)", "known_error": "The permittivity was a median of 4% from measurements at room temperature, on 39 crystals, but four of the five measured above 30 came out 18 to 110% too high. The inverse capacitance failed its check, and in trials on about 40 stacks a thicker film, a tighter relaxation or an electrode's finer k-mesh moved it by up to 0.8 m²/F, but for one that then fell into another structure.", "errors_from_the_lines_bend_and_any_leak_alone": {"permittivity": 0.05, "inverse_capacitance_m2_per_F": 0.05}, "static_permittivity": 12.4, "inverse_interface_capacitance_m2_per_F": 0.2, "added_oxide_thickness_A": 0.1}, "with_frozen_ions": {"method": "r²SCAN+rVV10, on 3×3 k-points with 0.15 eV of Gaussian smearing. A charged sheet over the film draws in 3×10¹² electrons per cm², and the values come from a straight line through the potential's change in the film. The ions are frozen.", "program": "Our DFT code (PAW, 500 eV)", "known_error": "The permittivity was 5% too high on average, against 36 measured crystals. This inverse capacitance wasn't compared with measurements. A k-mesh twice as fine moved it by up to 0.3 m²/F on ten electrodes. VASP repeated it within 0.5 on five of the six stacks that had a value in both codes.", "errors_from_the_lines_bend_and_any_leak_alone": {"permittivity": 0.003, "inverse_capacitance_m2_per_F": 0.03}, "electronic_permittivity": 3.93, "inverse_interface_capacitance_m2_per_F": 0.0, "added_oxide_thickness_A": 0.0}, "bulk_crystal": {"method": "The dielectric response of the film's bulk crystal in r²SCAN+rVV10, along the film's normal, at 0 K and in a fixed cell", "program": "our DFT code", "known_error": "Against measurements, the electronic value was 5% too high on average (41 crystals). The static one was a median of 5% off (43), but up to 60% too high where a mode is soft, and over three times too high in rutile.", "pressure_at_this_lattice_GPa": 4.4, "static_permittivity": 11.8, "electronic_permittivity": 3.94}, "structure": {"about": "As relaxed above. The first 140 atoms are the film's.", "cell_in_the_plane_A": [[8.868, 0.0], [-2.956, 8.36]], "symbols": "Lu O O O Lu Lu O O O Lu O Lu O O Lu Lu O O Lu O Lu O O O Lu Lu O O O Lu O Lu O O Lu Lu O O Lu O Lu O O O Lu Lu O O O Lu O Lu O O Lu Lu O O Lu O Lu O O O Lu Lu O O O Lu O Lu O O Lu Lu O O Lu O Lu O O O Lu Lu O O O Lu O Lu O O Lu Lu O O Lu O Lu O O O Lu Lu O O O Lu O Lu O O Lu Lu O O Lu O Lu O O O Lu Lu O O O Lu O Lu O O Lu Lu O O Lu O Ru Al Ru Al Ru Al Ru Al Ru Al Ru Al Ru Al Ru Al Ru Al Ru Al Ru Al Ru Al Ru Al Ru Al Ru Al Ru Al Ru Al Ru Al Ru Al Ru Al Ru Al Ru Al Ru Al Ru Al Ru Al Ru Al Ru Al Ru Al Ru Al Ru Al", "positions_A": "7.61 0.73 40.87; 2.29 3.52 40.93; -0.93 4.89 40.93; 0.88 0.74 40.87; -1.67 6.95 40.67; 4.23 2.80 40.65; 0.39 7.31 40.55; 4.93 7.09 40.58; 5.50 1.11 40.74; 1.17 5.27 40.48; 5.19 4.05 39.32; 1.31 2.16 39.33; 7.89 1.94 39.19; 2.51 6.32 39.04; 1.54 8.28 39.09; 7.38 4.11 39.00; 3.44 1.90 38.92; -1.98 6.25 38.67; 4.62 6.09 38.70; 0.68 4.22 38.67; 4.65 2.93 37.35; 0.48 7.28 37.31; 1.02 1.21 37.33; 5.49 0.85 37.23; 7.61 1.28 37.11; 1.67 5.46 37.13; 4.95 7.50 37.03; 6.75 3.38 36.97; 3.80 4.89 36.95; -1.64 7.42 36.88; 0.83 4.13 35.63; 4.28 0.09 35.57; 3.70 2.29 35.53; 6.64 5.91 35.38; 1.50 2.05 35.31; 4.46 6.22 35.29; 2.27 6.53 35.21; 8.18 1.79 35.05; -1.28 4.00 35.05; 2.15 -0.04 34.97; 1.69 5.04 33.71; 5.10 7.54 33.62; 5.10 0.70 33.62; 3.95 4.95 33.54; 4.25 2.80 33.45; -1.65 7.00 33.46; 6.38 3.23 33.37; 1.99 2.89 33.31; -0.43 5.18 33.29; 7.22 1.13 33.21; -0.69 8.23 31.95; 4.26 6.35 31.87; 1.99 6.16 31.86; -0.43 2.18 31.70; 7.41 4.13 31.62; 4.45 -0.05 31.62; 6.38 6.09 31.53; 3.96 2.10 31.38; 1.69 1.92 31.38; 6.64 0.03 31.29; -1.27 7.13 30.03; 6.39 3.09 29.95; 3.96 5.37 29.94; -0.43 5.03 29.87; 1.70 5.46 29.78; 7.60 1.27 29.78; 2.00 3.31 29.70; 0.86 7.57 29.63; 0.85 0.73 29.62; 4.26 3.22 29.53; 3.80 8.31 28.27; 7.22 4.27 28.19; -2.22 6.47 28.18; 3.68 1.72 28.03; 4.45 6.22 27.94; 1.50 2.04 27.95; -0.69 2.36 27.86; 2.26 5.97 27.71; 1.68 8.17 27.70; 5.11 4.13 27.62; 7.60 0.86 26.35; 2.14 3.36 26.27; -0.82 4.88 26.26; 0.99 0.77 26.19; -1.66 6.98 26.10; 4.26 2.82 26.10; 0.47 7.41 26.02; 4.95 7.08 25.95; 5.48 1.00 25.94; 1.31 5.31 25.86; 5.23 4.05 24.59; 1.30 2.17 24.52; 7.90 1.97 24.50; 2.53 6.36 24.36; 4.46 -0.04 24.26; -1.46 4.13 24.27; 3.42 1.91 24.18; -1.95 6.28 24.03; 4.65 6.09 24.02; 0.73 4.21 23.95; 4.65 2.95 22.67; 0.48 7.27 22.59; 1.00 1.18 22.60; 5.48 0.85 22.51; 7.61 1.28 22.41; 1.69 5.46 22.44; 4.96 7.49 22.35; 6.77 3.38 22.27; 3.81 4.91 22.26; -1.65 7.40 22.17; 0.82 4.14 20.94; 4.26 0.10 20.82; 3.72 2.29 20.81; 6.63 5.89 20.67; 1.51 2.05 20.63; 4.46 6.23 20.60; 2.28 6.55 20.52; 8.18 1.78 20.31; -1.26 3.97 20.35; -0.82 8.31 20.29; 1.72 5.08 19.00; 5.07 7.53 18.87; 5.13 0.72 18.88; 3.97 4.94 18.88; 4.27 2.82 18.72; -1.68 6.96 18.72; 6.42 3.24 18.59; 2.01 2.94 18.69; -0.41 5.16 18.58; 7.24 1.14 18.40; -0.64 8.25 17.44; 4.24 6.35 17.19; 2.06 6.25 17.24; -0.40 2.19 16.92; -1.36 4.16 16.98; 1.46 8.28 16.99; 6.31 5.94 16.88; 3.86 2.11 16.70; 1.70 1.81 16.93; 6.67 0.06 16.48; 2.98 1.98 6.00; -1.45 8.26 6.03; 0.02 8.25 8.12; 1.50 1.98 8.09; 2.96 1.97 10.22; -1.50 8.25 10.21; -0.03 8.26 12.25; 1.49 1.97 12.42; 3.16 1.97 14.56; -1.43 8.28 14.40; 0.02 6.16 6.00; 7.41 4.07 6.03; 0.02 4.07 8.12; -1.46 6.16 8.09; 0.01 6.17 10.21; 7.41 4.07 10.19; 0.06 4.08 12.25; -1.49 6.17 12.35; 0.07 6.13 14.39; 7.42 4.09 14.14; 0.02 1.98 6.00; 4.46 8.26 6.03; 5.93 8.25 8.12; 7.41 1.98 8.09; 0.04 1.99 10.23; 4.49 8.26 10.21; 5.90 8.25 12.41; 7.44 1.99 12.35; -0.05 2.03 14.63; 4.39 8.23 14.72; 5.94 6.16 6.00; 4.46 4.07 6.03; 5.93 4.07 8.12; 4.46 6.16 8.09; 5.92 6.16 10.23; 4.44 4.06 10.19; 5.91 4.07 12.25; 4.47 6.16 12.44; 6.01 6.11 14.70; 4.46 4.15 14.37; 5.94 1.98 6.00; 1.50 8.26 6.03; 2.98 8.25 8.12; 4.46 1.98 8.09; 5.94 1.97 10.21; 1.51 8.25 10.21; 3.05 8.25 12.31; 4.46 1.98 12.30; 5.94 2.04 14.38; 1.48 8.23 14.11; 2.98 6.16 6.00; 1.50 4.07 6.03; 2.98 4.07 8.12; 1.50 6.16 8.09; 3.00 6.17 10.22; 1.52 4.08 10.18; 2.98 4.06 12.30; 1.51 6.17 12.28; 2.85 6.11 14.48; 1.50 3.97 14.36"}, "run_times": ["structure search with the learned potential PET-MAD and D3 (200 atoms): 340 s on 16 vCPUs (Intel Xeon).", "r²SCAN+rVV10 relaxation of the stack in our DFT code (200 atoms): 662 s on 32 vCPUs (AMD EPYC).", "r²SCAN+rVV10 gating of the stack with frozen ions in our DFT code (200 atoms): 903 s on 32 vCPUs (AMD EPYC).", "r²SCAN+rVV10 gating of the stack with relaxed ions in our DFT code (200 atoms): 4,727 s on 60 vCPUs (Intel Xeon).", "r²SCAN+rVV10 dielectric response of the bulk crystal in our DFT code (40 atoms): 186 s on 32 vCPUs (AMD EPYC)."]}